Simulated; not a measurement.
{"step": "AlH(CH3)Cl* → AlHCl* + CH3*", "face": "IrAl(110)", "about": "Part of a network of reactions for the thermal atomic layer deposition of IrAl on itself. The slab was cut from the crystal at rev-vdW-DF2's lattice (a = 3.006 Å), and is 6.5 Å thick, with its lowest 50% of atoms held and Al and Ir outermost. In rev-vdW-DF2 it had the lowest surface energy, by only 1 to 3%, of 8 endings of 5 low-index faces that aren't polar, each in its smallest cell, at chemical potentials midway between those of the film's equilibria with its two neighbouring solids. In rev-vdW-DF2's tests of this slab with Cl, CO and an adatom, a finer k-mesh than the energies' moved an energy of adsorption by up to 0.04 eV (2.2%), a wider cell (where the site was the same) by 0.02 eV (1.0%), and more held layers by 0.08 eV (4.1%), where the percentages are of those energies' mean size.", "method": "Plane-wave PAW DFT in our DFT code. rev-vdW-DF2 made the structures and vibrations, from starts that learned potentials proposed, and r²SCAN+rVV10, optB88-vdW and RPBE are single points on those structures. optB88-vdW is close kin to rev-vdW-DF2, so their agreement shows little, and RPBE has no dispersion, so it binds large fragments too weakly. A star marks what is adsorbed. Each fragment is alone in its cell on a clean face, where a film that grows is crowded and rough. Energies are electronic, with no zero-point energy unless they say so. The slab is Al32Ir32, with its lowest 32 atoms held, in a cell of 1.02 nm² by 25 Å, with a dipole correction. Its k-mesh is 2×2 shifted for structures and 3×3 for energies, which are extrapolated from a Gaussian smearing of 0.2 eV. Each energy had a search for lower electronic states. rev-vdW-DF2's also tested for a magnet, and the other methods have spin only where it found one. Wavenumbers are with the slab held still, so by the reduced mass the stretch of a bond to one of its atoms is too low, by up to about half where that atom is much the lighter. Reactants and products are each at their lowest found, and apart, from runs that aren't among those timed here. Free molecules and solids were relaxed in rev-vdW-DF2 too, in cells and meshes of their own, and each method has one cutoff for them and the slab. Atoms count as bonded within 1.22 times the sum of their covalent radii plus 0.1 Å, and hollows of different stacking aren't told apart.", "search": "The learned potential PET-MAD began 36 scans and 80 guesses with the bonds half made, and refined the lowest. Another learned potential climbed from 32 copies of the lowest tops. A second search began from a low pose of AlH(CH3)Cl* that DFT had relaxed, and DFT also tried pulling that apart. DFT tried 3 of the lowest paths, and a lower one may exist. Moves between sites and conformers are taken to be faster than the step. One calculator jumped between all these structures, which is the likely cause of any warning on its trajectory's energy.", "known_errors": ["Against 15 barriers of small molecules on Ru, Rh, Ir and NiAl, derived from measurements (three are those of functionals that match molecular beams, one of them RPBE), the mean absolute error was 0.41 eV (46% of the mean size) in rev-vdW-DF2, 0.50 (55%) in r²SCAN+rVV10, 0.35 (39%) in optB88-vdW and 0.16 (18%) in RPBE. On average rev-vdW-DF2 put the 7 from the gas 0.56 eV (77%) too low, the 5 splittings on the surface 0.29 eV (31%) too low and the 3 recombinations 0.28 eV (22%) too high. In rev-vdW-DF2, 29 differences between them of over 0.2 eV (0.87 on average) were 58% off, and 86% had the right sign. So rev-vdW-DF2 missed our pass mark (0.2 eV and 25%, with differences under 50% off and 85% right in sign). RPBE met it. Trends between faces are barely tested. No measured case had a halogen, a precursor or a large ligand, or was on Mo or a silicide.", "In all 26 whole reactions that were checked against tabulated enthalpies (of metal halides, carbonyls and RuO₄), all four methods put the way from the gaseous precursor to the film too far uphill, by a mean 1.6 to 1.9 eV a molecule (47% to 57% of the mean size). Their spread doesn't show this error, and how it's shared among the steps is unknown.", "A random 162 steps were searched again on PET-MAD alone, about three times as hard and from another seed. In rev-vdW-DF2 its top was over 0.1 eV lower (about 14% of a typical barrier) in 24, and that much higher in 11. Only 10 of the lower ones were converged saddles that lead to the products, and those were at most 0.5 eV lower.", "As a test of the program alone, VASP made r²SCAN+rVV10 single points on the same structures for 1099 steps of smaller fragments without spin. Its barriers differed from our DFT code's by a mean 0.004 eV (0.6% of their mean size), and by at most 0.03."], "outcome": "The top is a saddle that was converged on DFT's forces, with a negative curvature along its mode. DFT relaxations from its two sides gave the structures before and after it. Those could stop at 0.05 eV/Å, so either may be a shelf and no true minimum.", "top_above_the_reactants_eV": {"rev-vdW-DF2": 0.8, "r²SCAN+rVV10": 0.73, "optB88-vdW": 0.85, "RPBE": 0.9, "range": "0.17 eV, 21% of their mean size (0.12 eV without RPBE)"}, "top_above_the_free_molecule_eV": {"rev-vdW-DF2": -2.25, "r²SCAN+rVV10": -2.71, "optB88-vdW": -2.12, "RPBE": -1.41, "range": "1.30 eV, 61% of their mean size (0.59 eV without RPBE)", "signs": "agree"}, "reaction_energy_eV": {"rev-vdW-DF2": 0.08, "r²SCAN+rVV10": 0.01, "optB88-vdW": 0.16, "RPBE": 0.06, "range": "0.15 eV, of values near zero (0.15 eV without RPBE)", "signs": "too near zero to tell"}, "rates": {"about": "By transition-state theory, at kT/h over the highest in free energy of the top and the two sides, with no tunnelling, diffusion or count of equivalent paths. Where two fragments meet, a constant is per site, and is to be multiplied by both coverages. The adsorbate's atoms vibrate harmonically on a rigid slab, with imaginary modes and those under 50 cm⁻¹ raised to that, which understates the entropy of what is loosely bound.", "°C": [200, 300, 400], "forward": {"rev-vdW-DF2_zero_point_change_to_the_top_eV": -0.04, "rev-vdW-DF2_prefactor_over_the_top_at_300_°C_per_s": "1.7e+12", "log10_rate_constant_per_s": {"rev-vdW-DF2": [4.1, 5.5, 6.5], "r²SCAN+rVV10": [4.9, 6.1, 7.1], "optB88-vdW": [3.6, 5.1, 6.2], "RPBE": [3.0, 4.6, 5.8], "range": [1.9, 1.5, 1.3], "range_without_RPBE": [1.3, 1.0, 0.9]}}, "backward": {"rev-vdW-DF2_zero_point_change_to_the_top_eV": -0.04, "rev-vdW-DF2_prefactor_over_the_top_at_300_°C_per_s": "4.3e+11", "log10_rate_constant_per_s": {"rev-vdW-DF2": [4.4, 5.6, 6.5], "r²SCAN+rVV10": [4.4, 5.7, 6.6], "optB88-vdW": [4.7, 5.9, 6.8], "RPBE": [3.2, 4.7, 5.7], "range": [1.5, 1.2, 1.1], "range_without_RPBE": [0.3, 0.3, 0.3]}}, "from_the_gas": {"about": "Of an ideal gas that is trapped at every collision, and then either leaves or takes this step, on 15 sites a nm².", "collisions_per_site_and_s_at_10_Pa": [9100.0, 8300.0, 7600.0], "log10_chance_per_collision": {"rev-vdW-DF2": [0.0, 0.0, 0.0], "r²SCAN+rVV10": [0.0, 0.0, 0.0], "optB88-vdW": [0.0, 0.0, 0.0], "RPBE": [0.0, 0.0, 0.0], "range": [0.0, 0.0, 0.0], "range_without_RPBE": [0.0, 0.0, 0.0]}}}, "in_rev-vdW-DF2": {"apart": {"AlH(CH3)Cl*": "Al to 2 Al and 2 Ir; Cl to 1 Al; H to 1 Ir", "AlHCl*": "Al to 2 Al and 2 Ir; H to 1 Ir", "CH3*": "C to 1 Ir"}, "along_the_path": {"before": {"eV_against_the_top_on_the_structures_mesh": -0.84, "parting_Al1–C2_Å": 1.96, "bonded": "Al to 2 Al and 2 Ir; Cl to 1 Al; H to 1 Ir"}, "top": {"eV_against_the_top_on_the_structures_mesh": 0.0, "parting_Al1–C2_Å": 2.72, "bonded": "Al to 2 Al and 2 Ir; C to 1 Al; H to 1 Ir"}, "after": {"eV_against_the_top_on_the_structures_mesh": -0.75, "parting_Al1–C2_Å": 4.26, "bonded": "Al to 2 Al and 2 Ir; C to 1 Ir; H to 1 Ir"}}, "at_the_top": {"bonds_to_the_slab_Å": {"Al1–Ir(s)": [2.4, 2.53], "Al1–Al(s)": [2.72, 2.98], "C2–Al(s)": [2.1], "H7–Ir(s)": [1.64]}, "own_bonds_Å": {"C2–H3": 1.1, "C2–H4": 1.11, "C2–H5": 1.12, "Al1–Cl6": 2.1}, "bader_charge_e": 0.37, "bader_charges_e": {"Al1": 2.06, "C2": -0.7, "H3": 0.03, "H4": -0.0, "H5": 0.01, "Cl6": -0.8, "H7": -0.22}, "work_function_eV": {"clean": 5.22, "with_it": 5.25}, "d_band_centre_of_the_bonded_atoms_when_clean_eV": -1.69, "largest_move_of_a_slab_atom_Å": 0.18, "wavenumbers_cm-1": "178i 52 66 126 176 192 209 235 316 374 499 568 606 641 1184 1339 1365 1955 2746 2898 2993", "structure_Å": "Al1 0.00 0.00 1.80; C2 -1.91 1.91 2.07; H3 -2.72 1.34 2.55; H4 -1.05 1.98 2.76; H5 -2.28 2.97 2.05; Cl6 0.39 -0.22 3.85; H7 0.99 1.79 1.46; Al(s) -1.69 1.27 0.08; Al(s) 1.96 -1.25 -0.07; Ir(s) 1.11 1.26 -0.09; Ir(s) -0.69 -1.19 -0.17"}}, "notes": ["No barrier was sought between the gas and its adsorbed state."], "doubts": ["Some of these results are doubtful; see the notes after them."], "notes_on_the_results": {"doubts": ["AlHCl* is 0.77 eV higher in rev-vdW-DF2 in the lowest pose found with no bond past the usual limit."]}, "run_times": ["a search for a fragment's poses with the learned potential PET-MAD (71 atoms): 276 s on 16 vCPUs (Intel Xeon).", "a search for a step's saddles with the learned potential PET-MAD, 2 runs (71 atoms): 1,055 to 1,648 s each on 16 vCPUs (AMD EPYC, Intel Xeon).", "rev-vdW-DF2 search for a saddle and its ends in our DFT code, with the learned potential PET-MAD choosing the steps, 4 runs (71 atoms): 97 to 812 s each on 16 vCPUs (AMD EPYC, Intel Xeon).", "rev-vdW-DF2 relaxation of a slab in our DFT code (64 atoms): 18 s on 16 vCPUs (AMD EPYC).", "rev-vdW-DF2 single point on a slab in our DFT code, with a search for lower electronic states, 3 runs (64 to 71 atoms): 13 to 596 s each on 16 vCPUs (AMD EPYC, Intel Xeon).", "r²SCAN+rVV10 single point on a slab in our DFT code, with a search for lower electronic states, 2 runs (64 to 71 atoms): 79 to 98 s each on 16 vCPUs (AMD EPYC).", "optB88-vdW single point on a slab in our DFT code, with a search for lower electronic states, 2 runs (64 to 71 atoms): 30 to 123 s each on 16 vCPUs (AMD EPYC, Intel Xeon).", "RPBE single point on a slab in our DFT code, with a search for lower electronic states, 2 runs (64 to 71 atoms): 19 to 45 s each on 16 vCPUs (AMD EPYC, Intel Xeon).", "searches for saddles and their ends with a learned potential, and not DFT (71 atoms): 21 s on one shared H100.", "rev-vdW-DF2 force constants of an adsorbate by finite differences in our DFT code, 2 runs (71 atoms): 160 to 785 s each on 16 vCPUs (AMD EPYC, Intel Xeon)."]}